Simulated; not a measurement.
{"series": "Single impacts of Ar on TiN(111), with a full layer of O in the places of the next N, and H on one O in three, along the normal, aimed at a point 0.1 Å from the highest Ti atom", "what_changes": "the impact's energy", "about": "These values are gathered from the members' own records, and the series may have further members that aren't given here. A pair of members is compared in the methods that have both. The methods disagree on it if two put it in opposite orders, each by more than any stated margin, and it's otherwise too close to tell if one is within that margin. Signs are counted likewise. A percentage is null where the mean size is within the margin. Agreement between methods doesn't show that they're right.", "quantities": [{"quantity": "the share of its energy that the projectile takes away, in %", "methods_and_checks": ["Each value is from one trajectory of a neutral atom into a slab at rest, by Born–Oppenheimer dynamics in VASP in the functional that is named. It hasn't been checked against measurements. The periodic cells are small, which can change what leaves and the damage. Such cells were tested against much larger ones with Ar, on a learned potential. Where either cell lost an atom off its top, both lost as many in about 70%. The counts of broken bonds differed by 28% of their mean. Bonds are judged by distance."], "members": [{"member": "25 eV", "note": "In r²SCAN: The Ar is reflected, and keeps 2.27 eV (9.1% of its energy). Nothing else leaves within 486 fs. No bond is left broken or new. Its own record lists a doubt.", "r²SCAN": 9.1}, {"member": "50 eV", "note": "In r²SCAN: The Ar is reflected, and keeps 2.63 eV (5.3% of its energy). Nothing else leaves within 341 fs. Once relaxed, atoms of the slab that have moved by over 1 Å: 1 Ti (it began level with the host's top). The furthest move is 1.46 Å. Bonds between its remaining atoms that are broken: 3 Ti–N. New ones: none.", "r²SCAN": 5.3}]}, {"quantity": "the projectile's greatest depth beneath the host's highest atom, in Å", "methods_and_checks": ["Each value is from one trajectory of a neutral atom into a slab at rest, by Born–Oppenheimer dynamics in VASP in the functional that is named. It hasn't been checked against measurements."], "members": [{"member": "25 eV", "note": "Its own record lists a doubt.", "r²SCAN": -1.41}, {"member": "50 eV", "r²SCAN": -1.13}]}, {"quantity": "the greatest kinetic energy of any of the slab's atoms, in eV", "methods_and_checks": ["Each value is from one trajectory of a neutral atom into a slab at rest, by Born–Oppenheimer dynamics in VASP in the functional that is named. It hasn't been checked against measurements."], "members": [{"member": "25 eV", "note": "Its own record lists a doubt.", "r²SCAN": 10.19}, {"member": "50 eV", "r²SCAN": 30.16}]}, {"quantity": "the potential energy at the step with the greatest force on the projectile, in eV", "methods_and_checks": ["Single points in VASP on structures from one r²SCAN trajectory for each member, counted from the slab at rest and the projectile far away. All the methods share those structures, and what an impact leaves is partly chance, so their agreement doesn't make a jump between members a trend. No such energy has been checked against a measurement."], "members": [{"member": "25 eV", "note": "Its own record lists a doubt.", "r²SCAN": 15.51, "r²SCAN+rVV10": 15.27, "PBEsol": 14.48, "RPBE": 16.37}, {"member": "50 eV", "r²SCAN": 30.36, "r²SCAN+rVV10": 30.13, "PBEsol": 28.88, "RPBE": 31.09}], "agreement": {"margin": 0.2, "all methods": {"on_each_member's_sign": {"agree": 2, "disagree": 0}, "on_each_pair's_order": {"agree": 1, "disagree": 0}}, "r²SCAN+rVV10 against r²SCAN": {"on_each_member's_sign": {"agree": 2, "disagree": 0}, "on_each_pair's_order": {"agree": 1, "disagree": 0}, "mean_difference": -0.235, "mean_absolute_difference_as_percent_of_the_mean_size": 1.0, "mean_absolute_difference_in_changes_between_members_as_percent_of_their_mean_size": 0.1}, "PBEsol against r²SCAN": {"on_each_member's_sign": {"agree": 2, "disagree": 0}, "on_each_pair's_order": {"agree": 1, "disagree": 0}, "mean_difference": -1.25, "mean_absolute_difference_as_percent_of_the_mean_size": 5.5, "mean_absolute_difference_in_changes_between_members_as_percent_of_their_mean_size": 3.0}, "RPBE against r²SCAN": {"on_each_member's_sign": {"agree": 2, "disagree": 0}, "on_each_pair's_order": {"agree": 1, "disagree": 0}, "mean_difference": 0.795, "mean_absolute_difference_as_percent_of_the_mean_size": 3.5, "mean_absolute_difference_in_changes_between_members_as_percent_of_their_mean_size": 0.9}}}]}